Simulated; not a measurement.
{"formula": "Cs2ZnF4", "space_group": "I4/mmm", "property": "refractive index and optical absorption", "method": {"name": "r²SCAN by independent particles, moved to HSE06's gap, without excitons, local fields, phonons or spin–orbit coupling", "program": "dft", "known_error": "In our tests on 54 crystals with direct gaps over 1.2 eV, it missed the refractive index measured below the gap by 3% on average, while Abbe numbers were about a quarter too high, and absorption near the edge was often only half the measured."}, "notes": ["The onsets rest on HSE06's gap, which is too narrow in such halides, and leave out excitons, which lower a real edge and so take back part of that error. In our tests on five, that gap lay from 1.5 eV under the measured edge of absorption to 0.3 above it.", "The remaining notes are on the crystal's structure and ground state.", "The gap of a halide in r²SCAN is typically 25 to 35% too narrow, by our tests."], "caution": "The crystal's structure or ground state is in some doubt; see the notes after the results.", "structure": {"cell": {"a": 4.265, "c": 14.504}, "sites": [["Cs", "4e", 0, 0, 0.3526], ["Zn", "2a", 0, 0, 0], ["F", "4c", 0, 0.5, 0], ["F", "4e", 0, 0, 0.1359]], "relaxed_in": "r²SCAN", "starting_structure": "a calculated one, made by putting other elements into a structure from the Materials Project or the Crystallography Open Database and relaxing it with the learned potential PET-OMat"}, "values": {"refractive_index_at_long_wavelengths": 1.55, "electronic_permittivity": 2.4, "refractive_index_at_589_nm": 1.56, "birefringence_at_long_wavelengths": 0.002, "birefringence_at_589_nm": 0.002, "abbe_number": 81, "onset_of_direct_absorption_at_1_per_μm_eV": 7.89, "onset_above_band_gap_eV": 0.94, "onset_of_direct_absorption_at_10_per_μm_eV": 8.3, "direct_absorption_at_589_nm_per_μm": 0, "efficiency_of_an_ideal_solar_cell_0.5_μm_thick_by_direct_absorption_percent": 0.0}, "ground_state": {"method": "r²SCAN", "program": "dft", "energy_above_hull_meV_per_atom": 0, "magnetic_order": "none"}, "notes_on_the_results": {"notes": ["Every transition is moved up by 1.39 eV, which makes the least direct gap 7.86 eV, as in HSE06. The band gap in HSE06 is 6.94 eV, and without phonons nothing is absorbed between the two.", "The transition across r²SCAN's least direct gap, at Γ, is forbidden or nearly so: its Kane energy 2|p|²/m is under 0.01 eV. The first transition at that point whose mean Kane energy is 1 eV or more lies 0.10 eV higher.", "Some polarisation reaches 1 per μm at 7.88 eV, and at 7.98 eV all of them do, a spread of 0.10 eV. By axis, it is first reached at 7.88 eV across c and 7.98 eV along c.", "Up to 15 eV, the mean ε₂, smoothed by 0.1 eV, has peaks of 1.8 at 10.2 eV, 2.0 at 12.6 eV and 5.1 at 14.5 eV.", "The remaining notes are on the crystal's structure and ground state.", "Learned potentials relaxed some other structures of this formula and put them higher, and DFT didn't calculate them, so one may still be lower."]}, "run_times": {"this_property": ["HSE06 single point with band energies (7 atoms, 75 k-points, bands at 4 k-points): 9 s on 16 vCPUs (AMD EPYC).", "r²SCAN single point with independent-particle optics (7 atoms, 147 k-points, 58 bands, k·p interpolation between the k-points): 11 s on 4 vCPUs (AMD EPYC).", "r²SCAN single point with independent-particle optics (7 atoms, 147 k-points, 1 k-point for the optics, 18 empty bands): 5 s on 4 vCPUs (AMD EPYC).", "Together these used 3.5 vCPU-minutes."]}}